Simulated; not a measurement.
{"formula": "C14H15F6IrO", "space_group": "P-1", "property": "Mössbauer parameters", "of": {"nucleus": "193Ir"}, "method": {"name": "r²SCAN+rVV10", "program": "dft", "known_error": "These runs use's own PAW data, which differ from the ground state's."}, "notes": ["Spin–orbit coupling is left out, which can move the gradients at and beside Ir. In our tests it moved some heavy elements' by next to nothing, and Bi's in Bi₂Se₃ by over half.", "The remaining notes are on the crystal's structure and ground state.", "In a crystal of molecules, the gap in r²SCAN+rVV10 was typically 35 to 45% narrower than by G₀W₀ in our tests."], "caution": "The crystal's structure or ground state is in some doubt; see the notes after the results.", "structure": {"cell": {"a": 7.962, "b": 8.319, "c": 11.482, "alpha": 82.58, "beta": 80.6, "gamma": 74.49}, "sites": [["Ir", "2i", 0.0705, 0.0907, 0.2319], ["H", "2i", -0.0909, 0.4075, 0.4453], ["H", "2i", -0.0422, 0.5778, 0.3497], ["H", "2i", 0.0507, 0.1656, 0.908], ["H", "2i", 0.1044, 0.361, 0.8913], ["H", "2i", 0.1986, 0.8851, 1.0023], ["H", "2i", 0.1286, 0.402, 0.3857], ["H", "2i", 0.2518, 0.1805, 0.9463], ["H", "2i", 0.3093, 0.6967, 0.5797], ["H", "2i", 0.2304, 0.5396, 0.1257], ["H", "2i", 0.3466, 0.873, 0.8693], ["H", "2i", 0.3804, 0.8093, 0.6736], ["H", "2i", 0.3566, 0.6968, 0.9732], ["H", "2i", 0.4425, 0.5882, 0.6874], ["H", "2i", 0.3423, 0.3599, 0.0509], ["H", "2i", 0.3411, 0.3577, 0.2053], ["C", "2i", -0.0268, 0.3627, 0.2618], ["C", "2i", 0.0269, 0.2771, 0.0709], ["C", "2i", -0.0092, 0.9507, 0.3537], ["C", "2i", -0.0068, 0.4412, 0.3664], ["C", "2i", 0.1126, 0.2434, 0.9479], ["C", "2i", 0.1419, 0.7482, 0.874], ["C", "2i", 0.1749, 0.6937, 0.757], ["C", "2i", 0.0971, 0.3453, 0.1545], ["C", "2i", 0.2668, 0.8049, 0.9323], ["C", "2i", 0.3352, 0.6976, 0.6698], ["C", "2i", 0.2623, 0.4026, 0.1329], ["C", "2i", 0.2958, 0.9484, 0.2037], ["C", "2i", 0.3935, 0.7877, 0.2652], ["C", "2i", 0.4791, 0.1862, 0.6541], ["O", "2i", 0.0751, 0.1226, 0.5679], ["F", "2i", 0.2832, 0.7056, 0.3354], ["F", "2i", 0.352, 0.1226, 0.7183], ["F", "2i", 0.4028, 0.3322, 0.5976], ["F", "2i", 0.4193, -0.0064, 0.1162], ["F", "2i", 0.4338, 0.9181, 0.4267], ["F", "2i", 0.5056, 0.3202, 0.815]], "relaxed_in": "r²SCAN+rVV10", "starting_structure": "a measured one from the Crystallography Open Database"}, "values": {"sites": {"Ir": {"isomer_shift_mm_per_s": 0.79, "quadrupole_splitting_mm_per_s": -3.26, "Vzz_1e21_V_per_m2": -21.0, "asymmetry": 0.18, "Vzz_axis": "at 28° to its shortest bond (to C)"}}}, "ground_state": {"method": "r²SCAN+rVV10", "program": "dft", "energy_above_hull_meV_per_atom": 237, "magnetic_order": "none"}, "notes_on_the_results": {"notes": ["The parameters are for atoms at rest. Velocities are for the γ ray of 73 keV. The splitting has the sign of eQVzz, for the ground level's tabulated quadrupole moment Q of +751 mb (Stone, IAEA, INDC(NDS)-0833, 2021).", "By Löwdin's projections in the DFT code, Ir's d orbitals hold 7.58 electrons, and dxy + dx²−y² − (dxz + dyz)/2 − dz² is +0.01, with z along the axis of Vzz. These counts move charge from anions to cations, so they compare only between sites with like neighbours, and to about 0.03 electron. A positive imbalance makes Vzz more positive, but uneven p orbitals, which aren't counted, often outweigh it.", "The isomer shift is against Ir metal, from the density at the nucleus by a straight line that is fitted to the measured shifts of 7 sites. So few sites make the known error itself unsure, and five of them are complex ions, which we calculated in salts of our own choice.", "The remaining notes are on the crystal's structure and ground state.", "The crystal's relaxation moved far from the starting structure.", "Its volume ends 9% smaller than in the measured structure from which it began. The calculation leaves out thermal and zero-point expansion."]}, "run_times": {"this_property": ["r²SCAN+rVV10 single point with electric field gradients (74 atoms, 60 k-points): 2.4 min on 4 vCPUs (Intel Xeon).", "r²SCAN+rVV10 single point (74 atoms, 60 k-points): 85 s on 16 vCPUs (Intel Xeon).", "Together these used 32 vCPU-minutes."]}}